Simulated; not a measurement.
{"fragment": "CH3CH2CHC", "formula": "C4H6", "face": "Ru(0001)", "about": "Part of a network of reactions for the thermal atomic layer deposition of Ru on itself. The slab was cut from the crystal at rev-vdW-DF2's lattice (a = 2.711, c = 4.276 Å), and is 6.4 Å thick, with its lowest 50% of atoms held. In rev-vdW-DF2's tests of this slab with Cl, CO and an adatom, a finer k-mesh than the energies' moved an energy of adsorption by up to 0.01 eV (0.5%), a wider cell (where the site was the same) by 0.01 eV (0.6%), and more held layers by 0.07 eV (3.3%), where the percentages are of those energies' mean size.", "method": "Plane-wave PAW DFT. rev-vdW-DF2 made the structures and vibrations, from starts that learned potentials proposed, and r²SCAN+rVV10, optB88-vdW and RPBE are single points on those structures. optB88-vdW is close kin to rev-vdW-DF2, so their agreement shows little, and RPBE has no dispersion, so it binds large fragments too weakly. A star marks what is adsorbed. Each fragment is alone in its cell on a clean face, where a film that grows is crowded and rough. Energies are electronic, with no zero-point energy unless they say so. The slab is Ru64, with its lowest 32 atoms held, in a cell of 1.02 nm² by 25 Å, with a dipole correction. Its k-mesh is 2×2 shifted for structures and 3×3 shifted for energies, which are extrapolated from a Gaussian smearing of 0.2 eV. Each energy had a search for lower electronic states. rev-vdW-DF2's also tested for a magnet, and the other methods have spin only where it found one. Free molecules and solids were relaxed in rev-vdW-DF2 too, in cells and meshes of their own, and each method has one cutoff for them and the slab. Atoms count as bonded within 1.22 times the sum of their covalent radii plus 0.1 Å, and hollows of different stacking aren't told apart. Wavenumbers are with the slab held still, so by the reduced mass the stretch of a bond to one of its atoms is too low, by up to about half where that atom is much the lighter.", "search": "The learned potential PET-MAD relaxed 56 starts, which were made by docking it at random sites. It then tried 32 changes to the lowest. Another learned potential relaxed 96 more starts. DFT relaxed 3 of the proposed structures.", "known_errors": ["Against 9 binding energies of H, O and small molecules on Ru, Rh and Ir, derived from measurements, the mean absolute error was 0.33 eV (29% of the mean size) in rev-vdW-DF2, 0.49 (43%) in r²SCAN+rVV10, 0.33 (29%) in optB88-vdW and 0.29 (25%) in RPBE. In rev-vdW-DF2, all of them were too strong. RPBE's error is mostly that of NH₃ and two alkanes, which it binds too weakly or not at all. In rev-vdW-DF2, 7 differences between them of over 0.2 eV (0.61 on average) were 25% off, and 100% had the right sign. So rev-vdW-DF2 missed our pass mark (0.2 eV and 25%, with differences under 50% off and 85% right in sign). Trends between faces are barely tested. No measured case had a halogen, a precursor or a large ligand, or was on Mo or a compound.", "A random 75 early fragments were searched again, about three times as hard and from another seed. In rev-vdW-DF2 that found a state over 0.1 eV lower (3% of a mean formation energy) in 6 of them, by at most 0.8 eV. The larger ones among them had had about 50 to 65 starts on PET-MAD, where later ones have 112."], "first_starts_that_became_something_else_on_PET-MAD": {"CH3CH2CH* + C*": 1}, "formation_energy_eV": {"reaction": "4 CH4(g) → CH3CH2CHC* + 5 H2(g)", "rev-vdW-DF2": 2.25, "r²SCAN+rVV10": 2.49, "optB88-vdW": 2.29, "RPBE": 3.65, "range": "1.40 eV, 52% of their mean size (0.24 eV without RPBE)", "signs": "agree"}, "in_rev-vdW-DF2": {"bonded": "C to 3 Ru; C to 1 Ru", "bonds_to_the_slab_Å": {"C1–Ru(s)": [2.01, 2.02, 2.08], "C2–Ru(s)": [2.27]}, "own_bonds_Å": {"C1–C2": 1.41, "C2–C4": 1.51, "C4–C7": 1.52}, "bader_charge_e": -0.51, "bader_charges_e": {"C1": -0.51, "C2": -0.1, "C4": 0.06, "C7": 0.03}, "work_function_eV": {"clean": 5.3, "with_it": 4.79}, "d_band_centre_of_the_bonded_atoms_when_clean_eV": -1.46, "largest_move_of_a_slab_atom_Å": 0.11, "wavenumbers_cm-1": "62 76 122 199 226 255 368 425 476 587 738 798 864 1000 1033 1066 1195 1204 1267 1341 1352 1391 1410 1428 2805 2825 2897 2968 2984 3016", "poses_and_their_eV_above_it_on_the_structures_mesh": [["C to 3 Ru; C to 1 Ru", 0.0], ["C to 3 Ru; C to 1 Ru", 0.04], ["C to 3 Ru; C to 1 Ru", 0.08]], "structure_Å": "C1 0.00 0.00 1.28; C2 -0.01 1.05 2.22; H3 0.95 1.30 2.70; C4 -1.22 1.47 3.02; H5 -2.14 1.23 2.45; H6 -1.26 0.85 3.94; C7 -1.20 2.95 3.42; H8 -1.24 3.59 2.52; H9 -0.28 3.21 3.96; H10 -2.07 3.20 4.05; Ru(s) -1.41 -0.78 0.08; Ru(s) 1.44 -0.77 0.08; Ru(s) 0.02 1.67 0.03"}, "run_times": ["a search for a fragment's poses with the learned potential PET-MAD (74 atoms): 246 s on 16 vCPUs (AMD EPYC).", "relaxations with a learned potential, and not DFT (74 atoms): 16 s on one shared H100.", "rev-vdW-DF2 relaxation of a slab, 4 runs (64 to 74 atoms): 29 to 159 s each on 16 vCPUs (AMD EPYC).", "rev-vdW-DF2 single point on a slab, with a search for lower electronic states, 3 runs (64 to 74 atoms): 18 to 319 s each on 16 vCPUs (AMD EPYC).", "r²SCAN+rVV10 single point on a slab, with a search for lower electronic states, 2 runs (64 to 74 atoms): 115 to 149 s each on 16 vCPUs (AMD EPYC).", "optB88-vdW single point on a slab, with a search for lower electronic states, 2 runs (64 to 74 atoms): 35 to 48 s each on 16 vCPUs (AMD EPYC).", "RPBE single point on a slab, with a search for lower electronic states, 2 runs (64 to 74 atoms): 31 to 36 s each on 16 vCPUs (AMD EPYC).", "rev-vdW-DF2 force constants of an adsorbate by finite differences in the DFT code, 2 runs (74 atoms): 443 to 498 s each on 16 vCPUs (AMD EPYC)."]}